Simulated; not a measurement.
{"formula": "Ca2LaAu2", "space_group": "Pmmn", "property": "relaxed structure and formation energy", "method": {"name": "r²SCAN", "program": "our DFT code", "known_error": "On alloys and other crystals with few anions or none in our tests, it missed measured formation enthalpies by 0.05 eV per atom and volumes by 1.5% on average. Its competing phases and elements may have used any of our builds. Put on one zero, their energies agreed within 0.13 meV per atom in nine of ten, but about one magnetic run in fifty ended in another state."}, "notes": ["A learned potential took the relaxation's first steps, and DFT finished it. No distortion of lower symmetry was looked for, except any that an order of spins or orbitals brings, so the crystal may be unstable against one.", "The values with spin–orbit coupling rest on a further run, with no atom moved. All the others leave it out. In our tests on six compounds, our DFT code and VASP differed by 0.01 eV per atom on average in the coupling's effect on the formation energy.", "The hull is built from a list of measured and predicted phases of these elements, in the same method. Most of those were relaxed by a learned potential and then loosely by DFT, which in a few left the potential's cell as it was.", "In our tests the cohesive energies of 22 transition metals missed by 0.4 eV per atom on average, and a compound carries its elements' errors in proportion.", "The states at the Fermi level are averaged over about 0.1 eV.", "A label such as Ca1 counts that element's sites, in the structure's order.", "The formation energy is relative to fcc Ca, double hcp La and fcc Au.", "Our list of phases has no other structure of this formula, so none was compared."], "values": {"formation_energy_eV_per_atom": -0.683, "energy_above_hull_meV_per_atom": 64, "cohesive_energy_eV_per_atom": 3.67, "band_gap_eV": 0.0, "states_at_fermi_level_per_eV_per_atom": 0.77, "unenhanced_sommerfeld_coefficient_mJ_per_K2_per_mol_of_atoms": 1.83, "density_g_per_cm3": 6.98, "volume_Å3_per_atom": 29.17, "magnetic_order": "none", "formation_energy_with_spin_orbit_eV_per_atom": -0.705, "band_gap_with_spin_orbit_eV": 0.0, "states_at_fermi_level_with_spin_orbit_per_eV_per_atom": 0.78, "dimensions_of_bonding": 3, "is_polar": false, "nearest_neighbours_Å": {"Ca–Au": 3.09, "La–Au": 3.11}, "neighbours": {"Ca1": "4 Au (2 at 3.13 and 2 at 3.15 Å), 5 Ca (1 at 3.58 and 4 at 3.64 Å) and 1 La at 3.74 Å", "Ca2": "6 Au (2 at 3.09, 2 at 3.19 and 2 at 3.27 Å), 1 Ca at 3.58 Å and 5 La (4 at 3.64 and 1 at 3.68 Å)", "La": "6 Au (2 at 3.11, 2 at 3.17 and 2 at 3.19 Å) and 6 Ca (4 at 3.64, 1 at 3.68 and 1 at 3.74 Å)", "Au1": "6 Ca (2 at 3.13, 2 at 3.15 and 2 at 3.19 Å) and 2 La at 3.17 Å", "Au2": "4 Ca (2 at 3.09 and 2 at 3.27 Å) and 4 La (2 at 3.11 and 2 at 3.19 Å)"}, "shortest_distances_of_other_pairs_Å": {"Au–Au": 3.65}, "lowest_mixture_of_other_formulas": [{"formula": "LaAu", "space_group": "Cmcm", "share_of_atoms": 0.4, "formation_energy_eV_per_atom": -0.9, "structure_is_from": "the Materials Project"}, {"formula": "Ca5Au3", "space_group": "I4/mcm", "share_of_atoms": 0.32, "formation_energy_eV_per_atom": -0.71, "structure_is_from": "the Materials Project"}, {"formula": "Ca5Au2", "space_group": "C2/c", "share_of_atoms": 0.28, "formation_energy_eV_per_atom": -0.573, "structure_is_from": "the Materials Project"}], "energy_above_that_mixture_meV_per_atom": 64}, "structure": {"origin_choice": 2, "cell": {"a": 5.092, "b": 5.206, "c": 11.003}, "sites": [["Ca", "2a", 0.25, 0.25, 0.0048], ["Ca", "2a", 0.25, 0.25, 0.3304], ["La", "2a", 0.25, 0.25, 0.6649], ["Au", "2b", 0.25, 0.75, 0.1634], ["Au", "2b", 0.25, 0.75, 0.5097]], "relaxed_in": "r²SCAN", "before_relaxation": {"source": "a calculated one from the Alexandria database", "space_group": "Pmmn", "origin_choice": 2, "cell": {"a": 5.119, "b": 5.231, "c": 11.077}, "sites": [["Ca", "2a", 0.25, 0.25, 0.0047], ["Ca", "2a", 0.25, 0.25, 0.3305], ["La", "2a", 0.25, 0.25, 0.6643], ["Au", "2b", 0.25, 0.75, 0.1631], ["Au", "2b", 0.25, 0.75, 0.5093]]}}, "notes_on_the_results": {"notes": ["No lower state came from starting with parallel spins."]}, "run_times": {"relaxation_and_ground_state": ["The learned potential PET-MAD, first guess at the structure, which DFT may not use (10 atoms): 12 s on 4 vCPUs (AMD EPYC).", "Our DFT code, r²SCAN single point, 5 runs (10 atoms): from 15 s (120 k-points, light settings) to 39 s (120 k-points, spin-polarised, light settings) on 4 vCPUs (Intel Xeon), summing to 2.7 min.", "Our DFT code, r²SCAN relaxation (10 atoms, 144 k-points, 5 steps): 9 s on 16 vCPUs (AMD EPYC).", "Our DFT code, r²SCAN single point with band energies (10 atoms, 168 k-points, bands at 158 k-points): 23 s on 16 vCPUs (Intel Xeon).", "Our DFT code, r²SCAN single point with density of states (10 atoms, 64 k-points, 512-point k-mesh for the density of states): 34 s on 16 vCPUs (Intel Xeon).", "Our DFT code, r²SCAN+SOC single point with density of states (10 atoms, 64 k-points, 512-point k-mesh for the density of states): 74 s on 16 vCPUs (Intel Xeon).", "Together these used 49 vCPU-minutes."]}}